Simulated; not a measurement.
{"formula": "Fe2B2O5", "space_group": "P-1", "property": "relaxed structure and ground state", "method": {"name": "vdW-DF2", "program": "VASP 6.6.1", "in_general": "The crystal is relaxed with density functional theory in VASP, a plane-wave PAW code, using vdW-DF2, a nonlocal van der Waals functional, with spin. DFT starts from a learned potential's guess (PET-MAD or PET-OMat) where that lies near the starting structure, and from the starting structure too where the guess goes far. A few collinear magnetic orders are tried wherever a moment survives, and the relaxation keeps the starting symmetry unless such an order lowers it. All this is at 0 K, for perfectly ordered crystals, without zero-point energy, spin–orbit coupling or a Hubbard U. VASP gives the energies, forces and stresses, and our own optimiser moves the atoms and the cell, with the stress corrected for the finite cutoff.", "caveats": ["This functional's exchange is a GGA's, which makes a magnetic insulator's gap far too narrow, or closes it. In our test rev-vdW-DF2 gave NiCl₂ 1.0 eV, where HSE06 gave 4.2."]}, "notes": ["This functional's exchange is a GGA's, which makes a magnetic insulator's gap far too narrow, or closes it. In our test rev-vdW-DF2 gave NiCl₂ 1.0 eV, where HSE06 gave 4.2."], "structure": {"cell": {"a": 3.421, "b": 6.163, "c": 9.539, "alpha": 103.37, "beta": 91.89, "gamma": 92.02}, "sites": [["Fe", "2i", 0.2375, 0.3606, 0.0994], ["Fe", "2i", 0.2728, 0.7829, 0.6286], ["B", "2i", 0.2997, 0.3136, 0.6439], ["B", "2i", 0.3474, 0.8757, 0.1651], ["O", "2i", 0.2283, 0.0844, 0.1697], ["O", "2i", 0.2351, 0.2596, 0.4975], ["O", "2i", 0.2594, 0.522, 0.7304], ["O", "2i", 0.2648, 0.6866, 0.0585], ["O", "2i", 0.4211, 0.1361, 0.707]], "relaxed_in": "vdW-DF2", "starting_structure": "a calculated one from the Materials Project", "before_relaxation": {"space_group": "P-1", "cell": {"a": 3.212, "b": 6.18, "c": 9.302, "alpha": 104.31, "beta": 90.26, "gamma": 91.57}, "sites": [["Fe", "2i", 0.241, 0.363, 0.1009], ["Fe", "2i", 0.2489, 0.7955, 0.6412], ["B", "2i", 0.3022, 0.3229, 0.6447], ["B", "2i", 0.3427, 0.8731, 0.1682], ["O", "2i", 0.2337, 0.0867, 0.178], ["O", "2i", 0.2376, 0.2768, 0.4969], ["O", "2i", 0.2536, 0.527, 0.7396], ["O", "2i", 0.2562, 0.6892, 0.0566], ["O", "2i", 0.4327, 0.1441, 0.703]]}}, "values": {"volume_Å3_per_atom": 10.86, "density_g_per_cm3": 3.63, "formation_energy_eV_per_atom": -1.995, "band_gap_eV": 0.33, "least_direct_gap_eV": 0.35, "magnetic_order": "antiferromagnetic", "net_spin_moment_μB_per_formula_unit": 0.0, "largest_atomic_spin_moment_μB": 3.3}, "notes_on_the_results": {"notes": ["Relaxed Fe₂B₂O₅: space group P-1, 18 atoms in the primitive cell, 10.86 Å³ per atom, 3.63 g/cm³", "Neighbours: Fe1 has 6 O at 1.97 to 2.40 Å [FeO₆ octahedron, uneven bonds, angles 81 to 104°]. Fe2 has 6 O (4 at 2.05 to 2.17 and 2 at 2.50 to 2.63 Å). B1 and B2 have 3 O at 1.35 to 1.45 Å. O1 has 1 B at 1.35 Å and 3 Fe (1 at 1.97, 1 at 2.50 and 1 at 2.63 Å). O2 has 1 B at 1.37 Å and 2 Fe at 2.05 and 2.09 Å. O3 and O4 have 1 B at 1.37 Å and 3 Fe at 2.06 to 2.40 Å. O5 has 2 B at 1.43 and 1.45 Å (135° apart) and 1 Fe at 2.17 Å. The shortest Fe–B distance is 2.78 Å and Fe–Fe 3.27 Å.", "Formation energy: −1.995 eV per atom, from ferromagnetic bcc Fe (space group Im-3m), α-rhombohedral B (space group R-3m) and O₂ molecules.", "Magnetism: antiferromagnetic, with no net moment. Spins are parallel out to 3.44 Å, and opposed in all of the Fe2–Fe2 pairs at 4.12 Å and in all at 4.16 Å. The spins form alternating (011) layers, 4.6 Å apart. The moments within atomic spheres, whose radii are about 0.4 of each atom's shortest bond and so grow with it, are Fe1 ±3.26, Fe2 ±3.30, O1 ±0.08, O2 ±0.08, O3 ±0.08, O4 ±0.08, O5 ±0.03 μB.", "This is the lowest state found from 35 collinear starts. On the structure relaxed from parallel spins, rougher runs with fewer k-points give the states these energies in meV per Fe, by the share of pairs that are opposed: this order (none of Fe1–Fe1 at 3.27 Å, none of Fe1–Fe2 at 3.35 Å, all of Fe2–Fe2 at 4.12 Å and none at 4.31 Å), −11.0; all of Fe1–Fe1 at 3.27 Å, all of Fe1–Fe2 at 3.35 Å, none of Fe2–Fe2 at 4.12 Å and all at 4.31 Å, −10.2; all of Fe1–Fe1 at 3.27 Å, none of Fe1–Fe2 at 3.35 Å, all of Fe2–Fe2 at 4.12 Å and none at 4.31 Å, −10.1; parallel, 0. With the full k-points, and relaxed only where that promised a gain, this state lies 10.5 meV per Fe below parallel spins. Relaxing this order promised next to no gain, so its structure is the one to which the parallel start relaxed. The list leaves out further states, from −9.5 up.", "Band gap (vdW-DF2): 0.33 eV, indirect. The least direct gap is 0.35 eV. That is in the zone of the magnetic cell, which is twice as large as the crystal's primitive cell and folds its bands."]}, "run_times": {"this_calculation": ["The learned potential PET-OMat, first guess at the structure, which DFT may not use (18 atoms): 10 s on 4 vCPUs (AMD EPYC).", "VASP, vdW-DF2 single point, 43 runs: from 1.8 min (18 atoms, 30 k-points, spin-polarised, light settings) to 29 min (36 atoms, 60 k-points, spin-polarised) on 32 vCPUs, summing to 5.9 h.", "The learned potential PET-OMat, finite-difference Hessian to precondition DFT's relaxation, 2 runs: 13 s (18 atoms) and 15 s (36 atoms) on 4 vCPUs (AMD EPYC).", "VASP, vdW-DF2 relaxation, 2 runs (spin-polarised): 56 min (18 atoms, 48 k-points, 9 steps) and 79 min (36 atoms, 60 k-points, 3 steps) on 32 vCPUs (AMD EPYC).", "VASP, vdW-DF2 single point with band energies (36 atoms, 60 k-points, bands at 259 k-points, spin-polarised): 2.3 h on 32 vCPUs (AMD EPYC).", "Together these used 335 vCPU-hours."]}}